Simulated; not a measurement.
{"material": "amorphous Ge₀.₉Ta₀.₁O₂.₀₅ on GaN", "family": "amorphous insulators on GaN and silicon carbide", "design": {"channel": "GaN", "host": "Ge", "guest": "Ta", "share": 0.1, "nitrogen": 0}, "what": "one periodic stack of amorphous Ge₀.₉Ta₀.₁O₂.₀₅ and GaN(0001), with two interfaces", "formula": "Ga120Ta4Ge35H18N120O89", "method": "Quenched from the melt with the learned potential PET-MAD, and partly relaxed in r²SCAN with the channel's inner planes held. The barriers use this stack's line-up, HSE06 edges for the channel, and dielectric-dependent PBE0 edges for the vibrating glass. The channel is two mirrored halves, whose backs are capped with hydrogen and face each other across a gap.", "check_against_measurements": {"summary": "Barriers for holes were compared with 18 photoemission values from three groups, mostly of simple oxides on GaN. A change of insulator within one group's values was 0.63 eV off, against 1.03 eV for predicting no change, but among the metal oxides alone it was hardly better than predicting no change. Barriers for electrons failed the same check (1.6 eV off, no better than no change), and oxynitrides, the interface's own dipole and the other properties are unchecked.", "properties": {"barrier for holes": {"bar": "missed, with an error in a change of 0.63 eV, where 0.5 was allowed and predicting no change gives 1.03", "least_change_taken_as_resolved": "0.65 eV"}}, "failed": {"barrier for electrons": "an error in a change of 1.63 eV, against a bar of 0.50 and 1.60 for predicting no change"}}, "known_limit": "Against 12 measured cases on GaN and SiC, ten of this method's conduction edges were within about 0.8 eV, as often high as low. MgO's was about 3 eV too low, and that of an oxide of Al and Ti 1.5 eV too high. So a change in the barrier for electrons between insulators was no better than predicting none.", "caveats": ["By our own rule, a cell is partly crystallised if its cations' strongest Bragg peak is over half a perfect crystal's. Glassy ones have 0.15 to 0.4 of it, and some lie between.", "The hybrid's gaps of these glasses can miss those of real films by about 2 eV either way. Silica's is 9.9 eV against a measured 8.9 (Afanas'ev and Stesmans, 2000), and MgO's barriers on GaN are 2.3 eV for holes and 0.1 for electrons, against a measured 1.2 and 2.8 (Supardan and colleagues, 2019)."], "quench_ps": 13.8, "partly_crystallised": false, "strongest_bragg_peak_of_the_cations": 0.239, "barriers_ev": {"electrons": 1.862, "holes": 1.619}, "r2scan_gap_at_one_k_point_ev": 0.155, "largest_force_left_ev_angstrom": 0.105, "structure_from_learned_potential": {"lattice_angstrom": [[9.567, 5.524, 0.0], [-9.567, 5.524, 0.0], [0.0, 0.0, 48.705]], "sites_fractional": [["Ga", 0.0031, 0.5066, 0.58], ["Ga", 0.1604, 0.8259, 0.5761], ["Ga", 0.0032, 0.9947, 0.5773], ["Ga", 0.172, 0.3387, 0.5777], ["Ga", 0.3356, 0.6698, 0.574], ["Ga", 0.3348, 0.1655, 0.5772], ["Ga", 0.5015, 0.5024, 0.5773], ["Ga", 0.6726, 0.8365, 0.5738], ["Ga", 0.4988, 0.0001, 0.576], ["Ga", 0.6656, 0.3347, 0.5769], ["Ga", 0.8427, 0.6639, 0.5757], ["Ga", 0.8368, 0.1704, 0.5767], ["N", 0.1673, 0.6652, 0.562], ["N", 0.3346, 0.0001, 0.5628], ["N", 0.168, 0.1679, 0.565], ["N", 0.3392, 0.503, 0.5623], ["N", 0.5056, 0.8378, 0.5627], ["N", 0.4987, 0.3351, 0.5635], ["N", 0.6714, 0.667, 0.5638], ["N", 0.8393, 0.0042, 0.5637], ["N", 0.667, 0.1672, 0.5641], ["N", 0.8325, 0.4929, 0.5629], ["N", 0.0009, 0.8362, 0.5605], ["N", 0.0025, 0.3346, 0.564], ["Ga", 0.1653, 0.666, 0.5229], ["Ga", 0.333, 0.9999, 0.5231], ["Ga", 0.1668, 0.1668, 0.524], ["Ga", 0.3341, 0.4998, 0.5228], ["Ga", 0.5002, 0.834, 0.5225], ["Ga", 0.4997, 0.3336, 0.5234], ["Ga", 0.6674, 0.6657, 0.5232], ["Ga", 0.8355, 0.0014, 0.5231], ["Ga", 0.6668, 0.1671, 0.5234], ["Ga", 0.8341, 0.4989, 0.5233], ["Ga", 0.0004, 0.8339, 0.5221], ["Ga", 0.0008, 0.3345, 0.5239], ["N", 0.0, 0.5, 0.5096], ["N", 0.1667, 0.8333, 0.5096], ["N", 0.0, 0.0, 0.5096], ["N", 0.1667, 0.3333, 0.5096], ["N", 0.3333, 0.6667, 0.5096], ["N", 0.3333, 0.1667, 0.5096], ["N", 0.5, 0.5, 0.5096], ["N", 0.6667, 0.8333, 0.5096], ["N", 0.5, 0.0, 0.5096], ["N", 0.6667, 0.3333, 0.5096], ["N", 0.8333, 0.6667, 0.5096], ["N", 0.8333, 0.1667, 0.5096], ["Ga", 0.0, 0.5, 0.4694], ["Ga", 0.1667, 0.8333, 0.4694], ["Ga", 0.0, 0.0, 0.4694], ["Ga", 0.1667, 0.3333, 0.4694], ["Ga", 0.3333, 0.6667, 0.4694], ["Ga", 0.3333, 0.1667, 0.4694], ["Ga", 0.5, 0.5, 0.4694], ["Ga", 0.6667, 0.8333, 0.4694], ["Ga", 0.5, 0.0, 0.4694], ["Ga", 0.6667, 0.3333, 0.4694], ["Ga", 0.8333, 0.6667, 0.4694], ["Ga", 0.8333, 0.1667, 0.4694], ["N", 0.1667, 0.6667, 0.4563], ["N", 0.3333, 1.0, 0.4563], ["N", 0.1667, 0.1667, 0.4563], ["N", 0.3333, 0.5, 0.4563], ["N", 0.5, 0.8333, 0.4563], ["N", 0.5, 0.3333, 0.4563], ["N", 0.6667, 0.6667, 0.4563], ["N", 0.8333, 1.0, 0.4563], ["N", 0.6667, 0.1667, 0.4563], ["N", 0.8333, 0.5, 0.4563], ["N", 0.0, 0.8333, 0.4563], ["N", 1.0, 0.3333, 0.4563], ["Ga", 0.1667, 0.6667, 0.4161], ["Ga", 0.3333, 1.0, 0.4161], ["Ga", 0.1667, 0.1667, 0.4161], ["Ga", 0.3333, 0.5, 0.4161], ["Ga", 0.5, 0.8333, 0.4161], ["Ga", 0.5, 0.3333, 0.4161], ["Ga", 0.6667, 0.6667, 0.4161], ["Ga", 0.8333, 1.0, 0.4161], ["Ga", 0.6667, 0.1667, 0.4161], ["Ga", 0.8333, 0.5, 0.4161], ["Ga", 0.0, 0.8333, 0.4161], ["Ga", 1.0, 0.3333, 0.4161], ["N", 0.0, 0.5, 0.403], ["N", 0.1667, 0.8333, 0.403], ["N", 0.0, 0.0, 0.403], ["N", 0.1667, 0.3333, 0.403], ["N", 0.3333, 0.6667, 0.403], ["N", 0.3333, 0.1667, 0.403], ["N", 0.5, 0.5, 0.403], ["N", 0.6667, 0.8333, 0.403], ["N", 0.5, 0.0, 0.403], ["N", 0.6667, 0.3333, 0.403], ["N", 0.8333, 0.6667, 0.403], ["N", 0.8333, 0.1667, 0.403], ["Ga", 0.0, 0.5, 0.3628], ["Ga", 0.1667, 0.8333, 0.3628], ["Ga", 0.0, 0.0, 0.3628], ["Ga", 0.1667, 0.3333, 0.3628], ["Ga", 0.3333, 0.6667, 0.3628], ["Ga", 0.3333, 0.1667, 0.3628], ["Ga", 0.5, 0.5, 0.3628], ["Ga", 0.6667, 0.8333, 0.3628], ["Ga", 0.5, 0.0, 0.3628], ["Ga", 0.6667, 0.3333, 0.3628], ["Ga", 0.8333, 0.6667, 0.3628], ["Ga", 0.8333, 0.1667, 0.3628], ["N", 0.1667, 0.6667, 0.3496], ["N", 0.3333, 1.0, 0.3496], ["N", 0.1667, 0.1667, 0.3496], ["N", 0.3333, 0.5, 0.3496], ["N", 0.5, 0.8333, 0.3496], ["N", 0.5, 0.3333, 0.3496], ["N", 0.6667, 0.6667, 0.3496], ["N", 0.8333, 1.0, 0.3496], ["N", 0.6667, 0.1667, 0.3496], ["N", 0.8333, 0.5, 0.3496], ["N", 0.0, 0.8333, 0.3496], ["N", 1.0, 0.3333, 0.3496], ["H", 0.3333, 1.0, 0.3287], ["H", 0.1667, 0.1667, 0.3287], ["H", 0.3333, 0.5, 0.3287], ["H", 0.5, 0.8333, 0.3287], ["H", 0.6667, 0.6667, 0.3287], ["H", 0.6667, 0.1667, 0.3287], ["H", 0.8333, 0.5, 0.3287], ["H", 0.0, 0.8333, 0.3287], ["H", 1.0, 0.3333, 0.3287], ["Ga", 0.9999, 0.4894, 0.9959], ["Ga", 0.1562, 0.8396, 0.0018], ["Ga", 0.0077, 0.9947, 0.0017], ["Ga", 0.1697, 0.3311, 0.0015], ["Ga", 0.3159, 0.6635, 0.9976], ["Ga", 0.3395, 0.17, 0.0004], ["Ga", 0.4983, 0.4947, 0.9999], ["Ga", 0.6631, 0.8305, 0.0001], ["Ga", 0.4936, 0.9882, 0.0045], ["Ga", 0.6817, 0.3339, 0.9987], ["Ga", 0.8273, 0.661, 0.0081], ["Ga", 0.8387, 0.1612, 0.9979], ["N", 0.1553, 0.6716, 0.0128], ["N", 0.3319, 0.9976, 0.0133], ["N", 0.1703, 0.1637, 0.0143], ["N", 0.3369, 0.5041, 0.0128], ["N", 0.4981, 0.8273, 0.0146], ["N", 0.5104, 0.3322, 0.0128], ["N", 0.6624, 0.6645, 0.0136], ["N", 0.8367, 0.9942, 0.0118], ["N", 0.6661, 0.1595, 0.0107], ["N", 0.8371, 0.4989, 0.0132], ["N", 0.9893, 0.8253, 0.0171], ["N", 0.9985, 0.3271, 0.0132], ["Ga", 0.165, 0.6667, 0.0525], ["Ga", 0.3325, 0.9997, 0.0539], ["Ga", 0.1673, 0.167, 0.0538], ["Ga", 0.3341, 0.5016, 0.0528], ["Ga", 0.4991, 0.831, 0.054], ["Ga", 0.5016, 0.3334, 0.053], ["Ga", 0.6642, 0.6666, 0.0541], ["Ga", 0.8339, 0.9996, 0.0526], ["Ga", 0.6677, 0.1666, 0.0529], ["Ga", 0.8348, 0.4981, 0.0539], ["Ga", 0.0002, 0.8336, 0.0559], ["Ga", 0.0, 0.3331, 0.0528], ["N", 0.0, 0.5, 0.0665], ["N", 0.1667, 0.8333, 0.0665], ["N", 0.0, 0.0, 0.0665], ["N", 0.1667, 0.3333, 0.0665], ["N", 0.3333, 0.6667, 0.0665], ["N", 0.3333, 0.1667, 0.0665], ["N", 0.5, 0.5, 0.0665], ["N", 0.6667, 0.8333, 0.0665], ["N", 0.5, 0.0, 0.0665], ["N", 0.6667, 0.3333, 0.0665], ["N", 0.8333, 0.6667, 0.0665], ["N", 0.8333, 0.1667, 0.0665], ["Ga", 0.0, 0.5, 0.1066], ["Ga", 0.1667, 0.8333, 0.1066], ["Ga", 0.0, 0.0, 0.1066], ["Ga", 0.1667, 0.3333, 0.1066], ["Ga", 0.3333, 0.6667, 0.1066], ["Ga", 0.3333, 0.1667, 0.1066], ["Ga", 0.5, 0.5, 0.1066], ["Ga", 0.6667, 0.8333, 0.1066], ["Ga", 0.5, 0.0, 0.1066], ["Ga", 0.6667, 0.3333, 0.1066], ["Ga", 0.8333, 0.6667, 0.1066], ["Ga", 0.8333, 0.1667, 0.1066], ["N", 0.1667, 0.6667, 0.1198], ["N", 0.3333, 1.0, 0.1198], ["N", 0.1667, 0.1667, 0.1198], ["N", 0.3333, 0.5, 0.1198], ["N", 0.5, 0.8333, 0.1198], ["N", 0.5, 0.3333, 0.1198], ["N", 0.6667, 0.6667, 0.1198], ["N", 0.8333, 1.0, 0.1198], ["N", 0.6667, 0.1667, 0.1198], ["N", 0.8333, 0.5, 0.1198], ["N", 0.0, 0.8333, 0.1198], ["N", 1.0, 0.3333, 0.1198], ["Ga", 0.1667, 0.6667, 0.16], ["Ga", 0.3333, 1.0, 0.16], ["Ga", 0.1667, 0.1667, 0.16], ["Ga", 0.3333, 0.5, 0.16], ["Ga", 0.5, 0.8333, 0.16], ["Ga", 0.5, 0.3333, 0.16], ["Ga", 0.6667, 0.6667, 0.16], ["Ga", 0.8333, 1.0, 0.16], ["Ga", 0.6667, 0.1667, 0.16], ["Ga", 0.8333, 0.5, 0.16], ["Ga", 0.0, 0.8333, 0.16], ["Ga", 1.0, 0.3333, 0.16], ["N", 0.0, 0.5, 0.1731], ["N", 0.1667, 0.8333, 0.1731], ["N", 0.0, 0.0, 0.1731], ["N", 0.1667, 0.3333, 0.1731], ["N", 0.3333, 0.6667, 0.1731], ["N", 0.3333, 0.1667, 0.1731], ["N", 0.5, 0.5, 0.1731], ["N", 0.6667, 0.8333, 0.1731], ["N", 0.5, 0.0, 0.1731], ["N", 0.6667, 0.3333, 0.1731], ["N", 0.8333, 0.6667, 0.1731], ["N", 0.8333, 0.1667, 0.1731], ["Ga", 0.0, 0.5, 0.2133], ["Ga", 0.1667, 0.8333, 0.2133], ["Ga", 0.0, 0.0, 0.2133], ["Ga", 0.1667, 0.3333, 0.2133], ["Ga", 0.3333, 0.6667, 0.2133], ["Ga", 0.3333, 0.1667, 0.2133], ["Ga", 0.5, 0.5, 0.2133], ["Ga", 0.6667, 0.8333, 0.2133], ["Ga", 0.5, 0.0, 0.2133], ["Ga", 0.6667, 0.3333, 0.2133], ["Ga", 0.8333, 0.6667, 0.2133], ["Ga", 0.8333, 0.1667, 0.2133], ["N", 0.1667, 0.6667, 0.2264], ["N", 0.3333, 1.0, 0.2264], ["N", 0.1667, 0.1667, 0.2264], ["N", 0.3333, 0.5, 0.2264], ["N", 0.5, 0.8333, 0.2264], ["N", 0.5, 0.3333, 0.2264], ["N", 0.6667, 0.6667, 0.2264], ["N", 0.8333, 1.0, 0.2264], ["N", 0.6667, 0.1667, 0.2264], ["N", 0.8333, 0.5, 0.2264], ["N", 0.0, 0.8333, 0.2264], ["N", 1.0, 0.3333, 0.2264], ["H", 0.3333, 1.0, 0.2474], ["H", 0.1667, 0.1667, 0.2474], ["H", 0.3333, 0.5, 0.2474], ["H", 0.5, 0.8333, 0.2474], ["H", 0.6667, 0.6667, 0.2474], ["H", 0.6667, 0.1667, 0.2474], ["H", 0.8333, 0.5, 0.2474], ["H", 0.0, 0.8333, 0.2474], ["H", 1.0, 0.3333, 0.2474], ["Ge", 0.3619, 0.7389, 0.6706], ["O", 0.0588, 0.9257, 0.7126], ["O", 0.2466, 0.7891, 0.8482], ["O", 0.329, 0.1723, 0.7254], ["O", 0.3667, 0.1734, 0.6152], ["O", 0.0841, 0.3963, 0.7701], ["O", 0.0561, 0.1133, 0.7476], ["O", 0.8577, 0.1472, 0.9609], ["O", 0.0952, 0.9387, 0.9734], ["O", 0.2423, 0.3699, 0.8279], ["O", 0.0527, 0.3839, 0.9263], ["O", 0.0059, 0.9476, 0.6137], ["Ge", 0.9365, 0.9324, 0.7401], ["O", 0.9529, 0.6477, 0.8511], ["O", 0.7986, 0.2381, 0.9077], ["Ge", 0.3932, 0.2438, 0.8857], ["Ge", 0.421, 0.8141, 0.7349], ["Ge", 0.1981, 0.4419, 0.9469], ["O", 0.3667, 0.9338, 0.7258], ["Ge", 0.0933, 0.6703, 0.8303], ["O", 0.8001, 0.1379, 0.615], ["O", 0.502, 0.0763, 0.8261], ["O", 0.5777, 0.9159, 0.752], ["O", 0.828, 0.9144, 0.7708], ["O", 0.7903, 0.6797, 0.62], ["Ge", 0.2065, 0.0467, 0.9465], ["O", 0.9938, 0.8294, 0.7582], ["Ge", 0.2024, 0.2192, 0.7277], ["O", 0.8716, 0.4666, 0.7062], ["O", 0.8427, 0.3816, 0.9667], ["O", 0.9919, 0.6784, 0.6005], ["O", 0.0258, 0.466, 0.6161], ["Ge", 0.2096, 0.4919, 0.7446], ["Ge", 0.1881, 0.2105, 0.6618], ["O", 0.5847, 0.771, 0.9066], ["O", 0.7957, 0.157, 0.7814], ["Ge", 0.4429, 0.1127, 0.7332], ["O", 0.131, 0.4988, 0.7137], ["O", 0.4685, 0.1076, 0.7688], ["O", 0.7864, 0.6175, 0.7944], ["Ge", 0.7235, 0.4592, 0.7772], ["O", 0.5201, 0.5203, 0.6171], ["O", 0.6376, 0.4476, 0.7467], ["O", 0.3207, 0.8733, 0.6659], ["Ge", 0.3183, 0.2721, 0.8377], ["O", 0.1118, 0.0924, 0.9244], ["O", 0.0427, 0.328, 0.8712], ["Ge", 0.9644, 0.3768, 0.7023], ["O", 0.0402, 0.9068, 0.8758], ["O", 0.231, 0.1749, 0.8683], ["O", 0.3833, 0.3145, 0.9173], ["Ge", 0.1669, 0.4445, 0.8483], ["O", 0.885, 0.881, 0.6673], ["Ge", 0.4823, 0.1776, 0.8009], ["O", 0.6333, 0.5544, 0.9109], ["O", 0.3589, 0.1623, 0.9635], ["Ge", 0.3963, 0.9761, 0.9123], ["O", 0.6536, 0.3558, 0.6141], ["Ge", 0.9854, 0.981, 0.9008], ["Ta", 0.6935, 0.4373, 0.7091], ["Ge", 0.9056, 0.3034, 0.762], ["O", 0.6183, 0.3485, 0.8035], ["O", 0.8854, 0.0515, 0.8892], ["O", 0.5522, 0.489, 0.9648], ["O", 0.5044, 0.9985, 0.6165], ["Ge", 0.9477, 0.7711, 0.791], ["O", 0.5359, 0.9938, 0.9334], ["Ge", 0.4882, 0.4783, 0.9321], ["O", 0.0366, 0.1635, 0.6433], ["O", 0.3172, 0.6652, 0.7558], ["O", 0.2089, 0.3131, 0.9653], ["O", 0.7371, 0.0464, 0.662], ["Ge", 0.8918, 0.1833, 0.6474], ["O", 0.4199, 0.733, 0.7039], ["Ge", 0.6273, 0.9612, 0.6335], ["O", 0.1337, 0.2216, 0.6951], ["Ta", 0.3407, 0.0058, 0.6391], ["O", 0.9426, 0.3301, 0.668], ["O", 0.8605, 0.8328, 0.9195], ["O", 0.3261, 0.6768, 0.611], ["O", 0.3063, 0.5794, 0.8678], ["O", 0.3277, 0.1789, 0.8101], ["O", 0.8621, 0.4313, 0.7697], ["Ge", 0.7129, 0.9736, 0.7758], ["O", 0.479, 0.3557, 0.8577], ["Ge", 0.7121, 0.7273, 0.8994], ["O", 0.2926, 0.3929, 0.7402], ["O", 0.7857, 0.8853, 0.7183], ["Ge", 0.6411, 0.6836, 0.6316], ["O", 0.4935, 0.165, 0.6573], ["O", 0.7607, 0.6352, 0.7078], ["O", 0.3579, 0.3339, 0.657], ["Ge", 0.6155, 0.015, 0.8345], ["O", 0.5328, 0.8876, 0.8604], ["O", 0.6283, 0.4247, 0.6723], ["Ta", 0.5015, 0.8065, 0.938], ["O", 0.8876, 0.2467, 0.7275], ["O", 0.3706, 0.7759, 0.9661], ["Ge", 0.0463, 0.9008, 0.6782], ["Ge", 0.873, 0.1963, 0.8789], ["O", 0.2359, 0.569, 0.6611], ["O", 0.6708, 0.8426, 0.6136], ["Ge", 0.1981, 0.5213, 0.6257], ["Ge", 0.9779, 0.7859, 0.6251], ["O", 0.4493, 0.1222, 0.892], ["O", 0.0347, 0.764, 0.6577], ["O", 0.3541, 0.8024, 0.9024], ["O", 0.6421, 0.9214, 0.8091], ["O", 0.636, 0.8242, 0.9627], ["Ta", 0.5215, 0.3318, 0.6407], ["O", 0.2417, 0.928, 0.9297], ["O", 0.5938, 0.2336, 0.716], ["O", 0.1959, 0.0461, 0.6616], ["O", 0.2191, 0.8913, 0.6123], ["O", 0.752, 0.7337, 0.8648], ["Ge", 0.8796, 0.285, 0.94], ["Ge", 0.3622, 0.7584, 0.8668], ["O", 0.5133, 0.8089, 0.6516], ["O", 0.2177, 0.381, 0.6142], ["O", 0.7618, 0.1525, 0.851], ["O", 0.6199, 0.6706, 0.6672], ["O", 0.159, 0.5282, 0.9727], ["Ge", 0.9198, 0.7876, 0.8518], ["Ge", 0.7541, 0.7703, 0.691], ["O", 0.9474, 0.8684, 0.82], ["O", 0.3761, 0.5603, 0.9353], ["O", 0.0901, 0.5119, 0.827], ["O", 0.0862, 0.7377, 0.799]]}, "structure_after_r2scan": {"lattice_angstrom": [[9.567, 5.524, 0.0], [-9.567, 5.524, 0.0], [0.0, 0.0, 48.705]], "sites_fractional": [["Ga", 0.9994, 0.5044, 0.5788], ["Ga", 0.1578, 0.8269, 0.5762], ["Ga", 0.9994, 0.9924, 0.5771], ["Ga", 0.169, 0.3368, 0.5772], ["Ga", 0.332, 0.6684, 0.5739], ["Ga", 0.3338, 0.1658, 0.5768], ["Ga", 0.5008, 0.5053, 0.5783], ["Ga", 0.6719, 0.8356, 0.574], ["Ga", 0.4971, 0.9995, 0.5757], ["Ga", 0.6637, 0.3359, 0.5768], ["Ga", 0.8445, 0.6652, 0.5735], ["Ga", 0.8355, 0.1697, 0.5761], ["N", 0.1636, 0.6661, 0.5621], ["N", 0.334, 0.0008, 0.5626], ["N", 0.1657, 0.166, 0.565], ["N", 0.3373, 0.5023, 0.5625], ["N", 0.5037, 0.8362, 0.5628], ["N", 0.4971, 0.3372, 0.5637], ["N", 0.6722, 0.667, 0.5641], ["N", 0.8372, 0.0033, 0.5632], ["N", 0.6656, 0.1678, 0.5641], ["N", 0.8309, 0.4917, 0.5621], ["N", 0.0028, 0.8376, 0.5598], ["N", 0.0008, 0.3341, 0.5635], ["Ga", 0.1649, 0.6664, 0.5228], ["Ga", 0.3331, 0.0001, 0.5231], ["Ga", 0.1664, 0.1665, 0.524], ["Ga", 0.334, 0.4996, 0.523], ["Ga", 0.5, 0.834, 0.5226], ["Ga", 0.4994, 0.3341, 0.5236], ["Ga", 0.667, 0.6657, 0.5232], ["Ga", 0.8352, 0.0012, 0.523], ["Ga", 0.6666, 0.1673, 0.5235], ["Ga", 0.8337, 0.498, 0.5228], ["Ga", 0.0013, 0.8346, 0.5215], ["Ga", 0.0005, 0.3341, 0.5236], ["N", 0.0, 0.5, 0.5096], ["N", 0.1667, 0.8333, 0.5096], ["N", 0.0, 0.0, 0.5096], ["N", 0.1667, 0.3333, 0.5096], ["N", 0.3333, 0.6667, 0.5096], ["N", 0.3333, 0.1667, 0.5096], ["N", 0.5, 0.5, 0.5096], ["N", 0.6667, 0.8333, 0.5096], ["N", 0.5, 0.0, 0.5096], ["N", 0.6667, 0.3333, 0.5096], ["N", 0.8333, 0.6667, 0.5096], ["N", 0.8333, 0.1667, 0.5096], ["Ga", 0.0, 0.5, 0.4694], ["Ga", 0.1667, 0.8333, 0.4694], ["Ga", 0.0, 0.0, 0.4694], ["Ga", 0.1667, 0.3333, 0.4694], ["Ga", 0.3333, 0.6667, 0.4694], ["Ga", 0.3333, 0.1667, 0.4694], ["Ga", 0.5, 0.5, 0.4694], ["Ga", 0.6667, 0.8333, 0.4694], ["Ga", 0.5, 0.0, 0.4694], ["Ga", 0.6667, 0.3333, 0.4694], ["Ga", 0.8333, 0.6667, 0.4694], ["Ga", 0.8333, 0.1667, 0.4694], ["N", 0.1667, 0.6667, 0.4563], ["N", 0.3333, 1.0, 0.4563], ["N", 0.1667, 0.1667, 0.4563], ["N", 0.3333, 0.5, 0.4563], ["N", 0.5, 0.8333, 0.4563], ["N", 0.5, 0.3333, 0.4563], ["N", 0.6667, 0.6667, 0.4563], ["N", 0.8333, 1.0, 0.4563], ["N", 0.6667, 0.1667, 0.4563], ["N", 0.8333, 0.5, 0.4563], ["N", 0.0, 0.8333, 0.4563], ["N", 1.0, 0.3333, 0.4563], ["Ga", 0.1667, 0.6667, 0.4161], ["Ga", 0.3333, 1.0, 0.4161], ["Ga", 0.1667, 0.1667, 0.4161], ["Ga", 0.3333, 0.5, 0.4161], ["Ga", 0.5, 0.8333, 0.4161], ["Ga", 0.5, 0.3333, 0.4161], ["Ga", 0.6667, 0.6667, 0.4161], ["Ga", 0.8333, 1.0, 0.4161], ["Ga", 0.6667, 0.1667, 0.4161], ["Ga", 0.8333, 0.5, 0.4161], ["Ga", 0.0, 0.8333, 0.4161], ["Ga", 1.0, 0.3333, 0.4161], ["N", 0.0, 0.5, 0.403], ["N", 0.1667, 0.8333, 0.403], ["N", 0.0, 0.0, 0.403], ["N", 0.1667, 0.3333, 0.403], ["N", 0.3333, 0.6667, 0.403], ["N", 0.3333, 0.1667, 0.403], ["N", 0.5, 0.5, 0.403], ["N", 0.6667, 0.8333, 0.403], ["N", 0.5, 0.0, 0.403], ["N", 0.6667, 0.3333, 0.403], ["N", 0.8333, 0.6667, 0.403], ["N", 0.8333, 0.1667, 0.403], ["Ga", 0.0, 0.5, 0.3628], ["Ga", 0.1667, 0.8333, 0.3628], ["Ga", 0.0, 0.0, 0.3628], ["Ga", 0.1667, 0.3333, 0.3628], ["Ga", 0.3333, 0.6667, 0.3628], ["Ga", 0.3333, 0.1667, 0.3628], ["Ga", 0.5, 0.5, 0.3628], ["Ga", 0.6667, 0.8333, 0.3628], ["Ga", 0.5, 0.0, 0.3628], ["Ga", 0.6667, 0.3333, 0.3628], ["Ga", 0.8333, 0.6667, 0.3628], ["Ga", 0.8333, 0.1667, 0.3628], ["N", 0.1667, 0.6667, 0.3496], ["N", 0.3333, 1.0, 0.3496], ["N", 0.1667, 0.1667, 0.3496], ["N", 0.3333, 0.5, 0.3496], ["N", 0.5, 0.8333, 0.3496], ["N", 0.5, 0.3333, 0.3496], ["N", 0.6667, 0.6667, 0.3496], ["N", 0.8333, 1.0, 0.3496], ["N", 0.6667, 0.1667, 0.3496], ["N", 0.8333, 0.5, 0.3496], ["N", 0.0, 0.8333, 0.3496], ["N", 1.0, 0.3333, 0.3496], ["H", 0.3333, 1.0, 0.3287], ["H", 0.1667, 0.1667, 0.3287], ["H", 0.3333, 0.5, 0.3287], ["H", 0.5, 0.8333, 0.3287], ["H", 0.6667, 0.6667, 0.3287], ["H", 0.6667, 0.1667, 0.3287], ["H", 0.8333, 0.5, 0.3287], ["H", 0.0, 0.8333, 0.3287], ["H", 1.0, 0.3333, 0.3287], ["Ga", 0.012, 0.502, 0.0006], ["Ga", 0.1572, 0.8456, 0.001], ["Ga", 0.008, 0.9962, 0.001], ["Ga", 0.1614, 0.3272, 0.0013], ["Ga", 0.316, 0.6581, 0.9963], ["Ga", 0.3363, 0.1723, 0.0004], ["Ga", 0.4927, 0.4945, 0.9985], ["Ga", 0.6655, 0.835, 0.9992], ["Ga", 0.4979, 0.9958, 0.0053], ["Ga", 0.6735, 0.3311, 0.9957], ["Ga", 0.8278, 0.6611, 0.0067], ["Ga", 0.834, 0.1637, 0.9983], ["N", 0.1666, 0.6818, 0.0132], ["N", 0.3331, 0.0019, 0.013], ["N", 0.1682, 0.1645, 0.0148], ["N", 0.3297, 0.5, 0.0125], ["N", 0.4966, 0.8283, 0.0132], ["N", 0.5095, 0.3361, 0.0119], ["N", 0.6612, 0.6645, 0.012], ["N", 0.8382, 0.9983, 0.0116], ["N", 0.6659, 0.1644, 0.0124], ["N", 0.8375, 0.4976, 0.0117], ["N", 0.9888, 0.8258, 0.0167], ["N", 0.9944, 0.3286, 0.0142], ["Ga", 0.1678, 0.6692, 0.053], ["Ga", 0.3325, 0.0004, 0.0539], ["Ga", 0.1669, 0.1669, 0.054], ["Ga", 0.3328, 0.5006, 0.0526], ["Ga", 0.4989, 0.8309, 0.0533], ["Ga", 0.5021, 0.3341, 0.0523], ["Ga", 0.664, 0.6664, 0.0534], ["Ga", 0.8345, 0.0004, 0.0525], ["Ga", 0.6681, 0.168, 0.0531], ["Ga", 0.834, 0.4976, 0.0533], ["Ga", 0.9998, 0.8335, 0.0556], ["Ga", 0.9992, 0.3321, 0.0536], ["N", 0.0, 0.5, 0.0665], ["N", 0.1667, 0.8333, 0.0665], ["N", 0.0, 0.0, 0.0665], ["N", 0.1667, 0.3333, 0.0665], ["N", 0.3333, 0.6667, 0.0665], ["N", 0.3333, 0.1667, 0.0665], ["N", 0.5, 0.5, 0.0665], ["N", 0.6667, 0.8333, 0.0665], ["N", 0.5, 0.0, 0.0665], ["N", 0.6667, 0.3333, 0.0665], ["N", 0.8333, 0.6667, 0.0665], ["N", 0.8333, 0.1667, 0.0665], ["Ga", 0.0, 0.5, 0.1066], ["Ga", 0.1667, 0.8333, 0.1066], ["Ga", 0.0, 0.0, 0.1066], ["Ga", 0.1667, 0.3333, 0.1066], ["Ga", 0.3333, 0.6667, 0.1066], ["Ga", 0.3333, 0.1667, 0.1066], ["Ga", 0.5, 0.5, 0.1066], ["Ga", 0.6667, 0.8333, 0.1066], ["Ga", 0.5, 0.0, 0.1066], ["Ga", 0.6667, 0.3333, 0.1066], ["Ga", 0.8333, 0.6667, 0.1066], ["Ga", 0.8333, 0.1667, 0.1066], ["N", 0.1667, 0.6667, 0.1198], ["N", 0.3333, 1.0, 0.1198], ["N", 0.1667, 0.1667, 0.1198], ["N", 0.3333, 0.5, 0.1198], ["N", 0.5, 0.8333, 0.1198], ["N", 0.5, 0.3333, 0.1198], ["N", 0.6667, 0.6667, 0.1198], ["N", 0.8333, 1.0, 0.1198], ["N", 0.6667, 0.1667, 0.1198], ["N", 0.8333, 0.5, 0.1198], ["N", 0.0, 0.8333, 0.1198], ["N", 1.0, 0.3333, 0.1198], ["Ga", 0.1667, 0.6667, 0.16], ["Ga", 0.3333, 1.0, 0.16], ["Ga", 0.1667, 0.1667, 0.16], ["Ga", 0.3333, 0.5, 0.16], ["Ga", 0.5, 0.8333, 0.16], ["Ga", 0.5, 0.3333, 0.16], ["Ga", 0.6667, 0.6667, 0.16], ["Ga", 0.8333, 1.0, 0.16], ["Ga", 0.6667, 0.1667, 0.16], ["Ga", 0.8333, 0.5, 0.16], ["Ga", 0.0, 0.8333, 0.16], ["Ga", 1.0, 0.3333, 0.16], ["N", 0.0, 0.5, 0.1731], ["N", 0.1667, 0.8333, 0.1731], ["N", 0.0, 0.0, 0.1731], ["N", 0.1667, 0.3333, 0.1731], ["N", 0.3333, 0.6667, 0.1731], ["N", 0.3333, 0.1667, 0.1731], ["N", 0.5, 0.5, 0.1731], ["N", 0.6667, 0.8333, 0.1731], ["N", 0.5, 0.0, 0.1731], ["N", 0.6667, 0.3333, 0.1731], ["N", 0.8333, 0.6667, 0.1731], ["N", 0.8333, 0.1667, 0.1731], ["Ga", 0.0, 0.5, 0.2133], ["Ga", 0.1667, 0.8333, 0.2133], ["Ga", 0.0, 0.0, 0.2133], ["Ga", 0.1667, 0.3333, 0.2133], ["Ga", 0.3333, 0.6667, 0.2133], ["Ga", 0.3333, 0.1667, 0.2133], ["Ga", 0.5, 0.5, 0.2133], ["Ga", 0.6667, 0.8333, 0.2133], ["Ga", 0.5, 0.0, 0.2133], ["Ga", 0.6667, 0.3333, 0.2133], ["Ga", 0.8333, 0.6667, 0.2133], ["Ga", 0.8333, 0.1667, 0.2133], ["N", 0.1667, 0.6667, 0.2264], ["N", 0.3333, 1.0, 0.2264], ["N", 0.1667, 0.1667, 0.2264], ["N", 0.3333, 0.5, 0.2264], ["N", 0.5, 0.8333, 0.2264], ["N", 0.5, 0.3333, 0.2264], ["N", 0.6667, 0.6667, 0.2264], ["N", 0.8333, 1.0, 0.2264], ["N", 0.6667, 0.1667, 0.2264], ["N", 0.8333, 0.5, 0.2264], ["N", 0.0, 0.8333, 0.2264], ["N", 1.0, 0.3333, 0.2264], ["H", 0.3333, 1.0, 0.2474], ["H", 0.1667, 0.1667, 0.2474], ["H", 0.3333, 0.5, 0.2474], ["H", 0.5, 0.8333, 0.2474], ["H", 0.6667, 0.6667, 0.2474], ["H", 0.6667, 0.1667, 0.2474], ["H", 0.8333, 0.5, 0.2474], ["H", 0.0, 0.8333, 0.2474], ["H", 1.0, 0.3333, 0.2474], ["Ge", 0.3616, 0.7312, 0.6696], ["O", 0.0558, 0.9276, 0.7145], ["O", 0.2128, 0.7779, 0.8518], ["O", 0.3269, 0.1855, 0.7236], ["O", 0.3613, 0.1693, 0.615], ["O", 0.0589, 0.4173, 0.7686], ["O", 0.0519, 0.1185, 0.7479], ["O", 0.8191, 0.1532, 0.9613], ["O", 0.0967, 0.9416, 0.9728], ["O", 0.208, 0.3602, 0.8312], ["O", 0.9864, 0.3881, 0.9287], ["O", 0.984, 0.9348, 0.6129], ["Ge", 0.9336, 0.9369, 0.742], ["O", 0.9205, 0.6447, 0.8565], ["O", 0.7459, 0.2233, 0.906], ["Ge", 0.3774, 0.2251, 0.8823], ["Ge", 0.4113, 0.8198, 0.7332], ["Ge", 0.1339, 0.4112, 0.9456], ["O", 0.3525, 0.9352, 0.7236], ["Ge", 0.0552, 0.6546, 0.8357], ["O", 0.8001, 0.1348, 0.6143], ["O", 0.4817, 0.0787, 0.8265], ["O", 0.5715, 0.9257, 0.7489], ["O", 0.8231, 0.9316, 0.7717], ["O", 0.7629, 0.6682, 0.6295], ["Ge", 0.1922, 0.0628, 0.9446], ["O", 0.9928, 0.8408, 0.7621], ["Ge", 0.1962, 0.2269, 0.728], ["O", 0.8526, 0.4435, 0.6967], ["O", 0.7352, 0.3522, 0.9598], ["O", 0.967, 0.6776, 0.6018], ["O", 0.0177, 0.4739, 0.6153], ["Ge", 0.1934, 0.5008, 0.7439], ["Ge", 0.1814, 0.206, 0.6625], ["O", 0.5426, 0.7383, 0.9086], ["O", 0.777, 0.1692, 0.7776], ["Ge", 0.4286, 0.1123, 0.7329], ["O", 0.1212, 0.5094, 0.7121], ["O", 0.4346, 0.0914, 0.7688], ["O", 0.7605, 0.6112, 0.7906], ["Ge", 0.6963, 0.4564, 0.7723], ["O", 0.505, 0.5257, 0.6178], ["O", 0.5969, 0.4433, 0.744], ["O", 0.3282, 0.8687, 0.664], ["Ge", 0.2982, 0.2706, 0.8364], ["O", 0.0529, 0.0659, 0.9284], ["O", 0.0123, 0.2931, 0.8754], ["Ge", 0.9644, 0.3765, 0.6985], ["O", 0.9872, 0.9141, 0.8763], ["O", 0.2208, 0.1423, 0.8631], ["O", 0.3376, 0.2603, 0.9159], ["Ge", 0.1311, 0.4269, 0.8534], ["O", 0.8783, 0.8771, 0.67], ["Ge", 0.4692, 0.1783, 0.7995], ["O", 0.5634, 0.5053, 0.9084], ["O", 0.3396, 0.1788, 0.9634], ["Ge", 0.3915, 0.9891, 0.9124], ["O", 0.6449, 0.3588, 0.6139], ["Ge", 0.9243, 0.9524, 0.9055], ["Ta", 0.6875, 0.43, 0.709], ["Ge", 0.8865, 0.3104, 0.7571], ["O", 0.6219, 0.3387, 0.7996], ["O", 0.8203, 0.0274, 0.8986], ["O", 0.4953, 0.4959, 0.9616], ["O", 0.5007, 0.9958, 0.6159], ["Ge", 0.9243, 0.7609, 0.7925], ["O", 0.5157, 0.0078, 0.938], ["Ge", 0.4164, 0.4324, 0.9301], ["O", 0.0283, 0.141, 0.6436], ["O", 0.3054, 0.674, 0.7544], ["O", 0.1387, 0.2799, 0.965], ["O", 0.7284, 0.0399, 0.6612], ["Ge", 0.8887, 0.1696, 0.6467], ["O", 0.4202, 0.7381, 0.7031], ["Ge", 0.624, 0.9586, 0.6318], ["O", 0.1308, 0.2296, 0.6951], ["Ta", 0.3299, 0.0008, 0.6391], ["O", 0.9627, 0.3261, 0.6648], ["O", 0.8098, 0.7859, 0.9203], ["O", 0.3163, 0.6694, 0.6106], ["O", 0.2728, 0.5704, 0.8708], ["O", 0.3276, 0.2073, 0.8063], ["O", 0.821, 0.4279, 0.7548], ["Ge", 0.7025, 0.9853, 0.7736], ["O", 0.4557, 0.3587, 0.8575], ["Ge", 0.6608, 0.6815, 0.8999], ["O", 0.2737, 0.3988, 0.7411], ["O", 0.779, 0.8734, 0.721], ["Ge", 0.6141, 0.6843, 0.6362], ["O", 0.4884, 0.1627, 0.6565], ["O", 0.7774, 0.632, 0.7084], ["O", 0.3475, 0.3309, 0.6551], ["Ge", 0.5876, 0.0058, 0.8334], ["O", 0.5025, 0.8635, 0.8564], ["O", 0.607, 0.4178, 0.6746], ["Ta", 0.5176, 0.8329, 0.938], ["O", 0.8913, 0.2471, 0.7242], ["O", 0.3731, 0.7321, 0.9613], ["Ge", 0.0413, 0.8982, 0.6801], ["Ge", 0.8335, 0.1748, 0.8813], ["O", 0.2319, 0.5631, 0.6607], ["O", 0.672, 0.844, 0.6132], ["Ge", 0.1855, 0.5159, 0.6255], ["Ge", 0.9447, 0.775, 0.6276], ["O", 0.4552, 0.1216, 0.8884], ["O", 0.0361, 0.771, 0.6576], ["O", 0.3589, 0.8201, 0.9031], ["O", 0.6205, 0.9291, 0.806], ["O", 0.656, 0.8568, 0.962], ["Ta", 0.5136, 0.3288, 0.641], ["O", 0.2313, 0.9532, 0.9254], ["O", 0.5877, 0.2264, 0.7176], ["O", 0.193, 0.0438, 0.6631], ["O", 0.218, 0.8883, 0.6117], ["O", 0.7053, 0.7085, 0.8655], ["Ge", 0.8105, 0.274, 0.9395], ["Ge", 0.336, 0.7507, 0.8684], ["O", 0.5094, 0.79, 0.6482], ["O", 0.1943, 0.3693, 0.6142], ["O", 0.7401, 0.13, 0.851], ["O", 0.6035, 0.6656, 0.6728], ["O", 0.1376, 0.5235, 0.9724], ["Ge", 0.8789, 0.7781, 0.8537], ["Ge", 0.7496, 0.7598, 0.6937], ["O", 0.909, 0.8509, 0.8214], ["O", 0.2868, 0.4811, 0.9259], ["O", 0.04, 0.4894, 0.8348], ["O", 0.0473, 0.7101, 0.8031]]}, "definitions": "The barrier for holes is the channel's valence edge less the insulator's, and that for electrons is the insulator's conduction edge less the channel's. By our own rule, the glass's valence edge passes over one filled level for every 20 anions, which in oxides usually puts it 0.2 to 0.7 eV under the highest, and with nitrogen can put it further. Its conduction edge passes over up to as many empty levels that are spread over fewer than ten atoms.", "run_times": ["r²SCAN and HSE06 on the channel's crystal (4 atoms): 11 s on 16 vCPUs (Intel Xeon).", "melt, quench and vibrations of the glass with PET-MAD, 6 runs (113 atoms): 2,566 to 3,112 s each on 4 vCPUs (AMD EPYC).", "r²SCAN relaxation of the glass in the DFT code, 6 runs (113 atoms): 136 to 574 s each on 16 vCPUs (AMD EPYC, Intel Xeon).", "levels of the glass in the DFT code, once with HSE06 and twice with dielectric-dependent PBE0, 6 runs (113 atoms): 417 to 1,131 s each on 16 vCPUs (AMD EPYC, Intel Xeon).", "melt and quench of the insulator on the channel with PET-MAD, 10 runs (296 atoms): 985 to 4,367 s each on 16 vCPUs (AMD EPYC, Intel Xeon).", "r²SCAN relaxation of the stack in the DFT code, 10 runs (386 atoms): 603 to 1,067 s each on 16 vCPUs (Intel Xeon)."]}